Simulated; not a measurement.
{"formula": "PbGdAgSe3", "space_group": "P2_1/m", "property": "electric field gradients and quadrupole couplings", "method": {"name": "r²SCAN+rVV10", "program": "dft", "known_error": "In our tests on 74 crystals, none a known magnet or with a U, 83 quadrupole couplings lay typically 10% from the measured ones, but small ones can be far off, and in four salts with nearly degenerate d orbitals Fe's Mössbauer splittings were mostly 1.6 to 3 times too large."}, "notes": ["The gradients are for atoms at rest. Vzz is the tensor's principal value of largest size. A coupling is the size of eQVzz/h, for the isotope's tabulated quadrupole moment Q (Stone, IAEA, INDC(NDS)-0833, 2021). A site's number counts its element's sites in the structure's order.", "Spin–orbit coupling is left out, which can move the gradients at and beside Pb and Gd. In our tests it moved some heavy elements' by next to nothing, and Bi's in Bi₂Se₃ by over half.", "The gradient at Gd is less sure than the known error says: in our tests on three metals, Gd's was 0.4 to 1.6 times the measured one.", "We haven't compared a gradient at Pb with measurement, so the known error doesn't cover it.", "The gradients are those of the magnetic state, whose order, uneven filling of the orbitals or slight distortion can give a site a gradient or an asymmetry that the structure's symmetry forbids. Where it makes a site's atoms differ, the largest is given. An NQR line leaves out the hyperfine field of that order, which would split it.", "The remaining notes are on the crystal's structure and ground state.", "The gap in r²SCAN+rVV10 is typically 20 to 30% too narrow, by our tests.", "With spin–orbit coupling a gap in r²SCAN+rVV10 is usually too narrow, so it needn't be nearer the real one than the gap without.", "r²SCAN+rVV10 can choose the wrong magnetic order, or give one to a crystal that really has none."], "caution": "Some of these results are doubtful; see the notes after them.", "values": {"sites": {"Ag": {"Vzz_1e21_V_per_m2": 4.09, "asymmetry": 0.99}, "Pb": {"Vzz_1e21_V_per_m2": 9.27, "asymmetry": 0.58}, "Gd": {"Vzz_1e21_V_per_m2": -2.97, "asymmetry": 0.85, "Vzz_axis": "along b", "isotope": "155Gd", "quadrupole_coupling_size_MHz": 91.2, "highest_NQR_line_MHz": 50.8}, "Se1": {"Vzz_1e21_V_per_m2": 9.28, "asymmetry": 0.17}, "Se2": {"Vzz_1e21_V_per_m2": -7.65, "asymmetry": 0.02}, "Se3": {"Vzz_1e21_V_per_m2": 9.95, "asymmetry": 0.84}}}, "structure": {"cell": {"a": 7.782, "b": 4.147, "c": 9.956, "beta": 105.32}, "sites": [["Ag", "2e", 0.0899, 0.25, 0.0876], ["Pb", "2e", 0.2624, 0.25, 0.7987], ["Gd", "2e", 0.6987, 0.25, 0.6588], ["Se", "2e", 0.0466, 0.25, 0.3403], ["Se", "2e", 0.5684, 0.25, 0.36], ["Se", "2e", 0.7087, 0.25, 0.9569]], "relaxed_in": "r²SCAN+rVV10", "starting_structure": "a calculated one from the Open Quantum Materials Database"}, "ground_state": {"method": "r²SCAN+rVV10", "program": "dft", "energy_above_hull_meV_per_atom": 34, "magnetic_order": "antiferromagnetic"}, "notes_on_the_results": {"notes": ["Where the asymmetry is near 1, Vzz's sign and axis say little."]}, "run_times": {"this_property": ["r²SCAN+rVV10 single point with electric field gradients (12 atoms, 120 k-points, spin-polarised): 1.8 min on 16 vCPUs (Intel Xeon)."]}}